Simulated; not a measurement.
{"formula": "BaCu4SbP2", "space_group": "P4/mmm", "property": "relaxed structure and formation energy", "method": {"name": "r²SCAN", "program": "dft", "known_error": "On compounds other than oxides and halides in our tests, it missed measured formation enthalpies by 0.06 eV per atom and volumes by 1.6% on average. Its competing phases and elements may have used any of our builds. Put on one zero, their energies agreed within 0.13 meV per atom in nine of ten, but about one magnetic run in fifty ended in another state."}, "notes": ["A learned potential took the relaxation's first steps, and DFT finished it. No distortion of lower symmetry was looked for, except any that an order of spins or orbitals brings, so the crystal may be unstable against one.", "The values with spin–orbit coupling rest on a further run, with no atom moved. All the others leave it out.", "The hull is built from a list of measured and predicted phases of these elements, in the same method. Most of those were relaxed by a learned potential and then loosely by DFT, which in a few left the potential's cell as it was.", "In our tests the cohesive energies of 22 transition metals missed by 0.4 eV per atom on average, and a compound carries its elements' errors in proportion.", "The states at the Fermi level are averaged over about 0.1 eV.", "The formation energy is relative to bcc Ba, fcc Cu, rhombohedral Sb and black P (measured enthalpies usually start from red P or else from white P, which lies higher).", "Our list of phases has no other structure of this formula, so none was compared."], "values": {"formation_energy_eV_per_atom": -0.403, "energy_above_hull_meV_per_atom": 54, "cohesive_energy_eV_per_atom": 3.77, "band_gap_eV": 0.0, "states_at_fermi_level_per_eV_per_atom": 0.36, "unenhanced_sommerfeld_coefficient_mJ_per_K2_per_mol_of_atoms": 0.84, "density_g_per_cm3": 6.3, "volume_Å3_per_atom": 18.96, "magnetic_order": "none", "formation_energy_with_spin_orbit_eV_per_atom": -0.402, "band_gap_with_spin_orbit_eV": 0.0, "states_at_fermi_level_with_spin_orbit_per_eV_per_atom": 0.36, "dimensions_of_bonding": 3, "is_polar": false, "nearest_neighbours_Å": {"Cu–P": 2.28, "Cu–Sb": 2.67, "Ba–P": 3.39}, "neighbours": {"Ba": "8 P at 3.39 Å [BaP₈ cube]", "Cu": "2 P at 2.28 Å (123° apart), 2 Sb at 2.67 Å and 4 Cu at 2.84 Å", "Sb": "8 Cu at 2.67 Å [distorted cube]", "P": "4 Cu at 2.28 Å and 4 Ba at 3.39 Å [PCu₄Ba₄ square antiprism]"}, "shortest_distances_of_other_pairs_Å": {"Ba–Cu": 3.56}, "lowest_mixture_of_other_formulas": [{"formula": "BaCu8P4", "space_group": "I4/m", "share_of_atoms": 0.812, "formation_energy_eV_per_atom": -0.355, "structure_is_from": "the Materials Project"}, {"formula": "BaSb2", "space_group": "P2_1/m", "share_of_atoms": 0.188, "formation_energy_eV_per_atom": -0.895, "structure_is_from": "the Materials Project"}], "energy_above_that_mixture_meV_per_atom": 54}, "structure": {"cell": {"a": 4.017, "c": 9.4}, "sites": [["Ba", "1a", 0, 0, 0], ["Cu", "4i", 0, 0.5, 0.3131], ["Sb", "1b", 0, 0, 0.5], ["P", "2h", 0.5, 0.5, 0.1977]], "relaxed_in": "r²SCAN", "before_relaxation": {"source": "a calculated one from the Alexandria database", "space_group": "P4/mmm", "cell": {"a": 4.065, "c": 9.366}, "sites": [["Ba", "1a", 0, 0, 0], ["Cu", "4i", 0, 0.5, 0.3104], ["Sb", "1b", 0, 0, 0.5], ["P", "2h", 0.5, 0.5, 0.1945]]}}, "notes_on_the_results": {"notes": ["Through its 8 P, Ba shares faces with 4 Ba, and edges with 4 Ba. That count leaves out Cu and Sb.", "No lower state came from starting with parallel spins."]}, "run_times": {"relaxation_and_ground_state": ["The learned potential PET-MAD, first guess at the structure, which DFT may not use (8 atoms): 14 s on 4 vCPUs (Intel Xeon).", "r²SCAN single point, 5 runs (8 atoms): from 9 s (64 k-points, spin-polarised) to 17 s (576 k-points) on 4 vCPUs, summing to 65 s.", "r²SCAN relaxation (8 atoms, 256 k-points, 5 steps): 19 s on 4 vCPUs (AMD EPYC).", "r²SCAN single point with band energies (8 atoms, 294 k-points, bands at 148 k-points): 15 s on 4 vCPUs (AMD EPYC).", "r²SCAN single point with density of states (8 atoms, 147 k-points, 1,176-point k-mesh for the density of states): 11 s on 4 vCPUs (Intel Xeon).", "r²SCAN+SOC single point with density of states (8 atoms, 147 k-points, 1,176-point k-mesh for the density of states): 22 s on 16 vCPUs (AMD EPYC).", "Together these used 14 vCPU-minutes."]}}